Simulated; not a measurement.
{"formula": "EuCo2Al9", "space_group": "P6/mmm", "property": "Mössbauer parameters", "of": {"nucleus": "151Eu"}, "method": {"name": "r²SCAN", "program": "dft", "known_error": "In our tests its isomer shifts missed 26 measured ones by 1.3 mm/s on average, of a range of 14."}, "notes": ["The parameters are for atoms at rest. Velocities are for the γ ray of 21.54 keV. The coupling is eQVzz, for the ground level's tabulated quadrupole moment Q of +903 mb (Stone, IAEA, INDC(NDS)-0833, 2021).", "The isomer shift is against EuF₃, from the density at the nucleus by a straight line that is fitted to the measured shifts of 26 sites. It spreads the shifts of Eu(II) about half as widely again as they are measured. For Eu(III) it has held only in oxides and a fluoride. Beside Cl and Br, r²SCAN left that ion partly divalent, and its shift 4 mm/s too low. We haven't compared this nucleus's calculated couplings with measured ones.", "Spin–orbit coupling is left out, which can move the gradients at and beside Eu. In our tests it moved some heavy elements' by next to nothing, and Bi's in Bi₂Se₃ by over half.", "The gradients are those of the magnetic state, whose order, uneven filling of the orbitals or slight distortion can give a site a gradient or an asymmetry that the structure's symmetry forbids.", "In a metal, Eu that is really trivalent or of intermediate valence can come out too nearly divalent, with a shift that is several mm/s too low.", "The remaining notes are on the crystal's structure and ground state.", "r²SCAN puts Eu's filled 4f levels too high, which narrows the gap of a compound of divalent Eu or closes it, and its volume can be 5% too small.", "r²SCAN can choose the wrong magnetic order in a metal."], "caution": "The crystal's structure or ground state is in some doubt; see the notes after the results.", "values": {"sites": {"Eu": {"isomer_shift_mm_per_s": -11.4, "quadrupole_coupling_mm_per_s": -5.89, "Vzz_1e21_V_per_m2": -4.68, "asymmetry": 0, "Vzz_axis": "along c (towards a neighbouring Eu)"}}}, "structure": {"cell": {"a": 7.818, "c": 3.882}, "sites": [["Eu", "1a", 0, 0, 0], ["Co", "2c", "1/3", "2/3", 0], ["Al", "3f", 0.5, 0, 0], ["Al", "6m", 0.2141, 0.4282, 0.5]], "relaxed_in": "r²SCAN", "starting_structure": "a measured one from the Crystallography Open Database"}, "ground_state": {"method": "r²SCAN", "program": "dft", "energy_above_hull_meV_per_atom": 0, "magnetic_order": "ferromagnetic", "kind_of_order_is_decided_in_this_method": false}, "notes_on_the_results": {"notes": ["No hyperfine field is given, since in our tests at Eu and Gd its contact part was 3 to 8 times the whole measured field.", "The remaining notes are on the crystal's structure and ground state.", "The magnetic order is undecided, since the lowest states are too close to rank with confidence."]}, "run_times": {"this_property": ["r²SCAN single point with electric field gradients, 2 runs (12 atoms, spin-polarised): 18 s (637 k-points) and 30 s (1,024 k-points) on 16 vCPUs (AMD EPYC)."]}}